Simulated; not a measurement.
{"formula": "HfTi3O8", "space_group": "P-1", "property": "Bader charges", "method": {"name": "r²SCAN, with Bader's analysis of the density", "program": "our DFT code", "known_error": "In our tests on over 100 crystals, our DFT code's and VASP's mean charges of an element differed by 0.01 e in the median, and by about 0.3 e at most, in perchlorates, where our DFT code's match a calculation with all the electrons."}, "notes": ["Sites are numbered by element in the order of the structure's list, and are given only where an element's atoms differ by 0.05 e or more.", "A Bader charge is not an oxidation state: in a salt it's usually smaller, and in an alloy it also counts how the atoms share the space.", "Our own script averages the atoms' charges, and gives any maximum of the density on a bond between two like atoms of a non-metal or metalloid to those atoms.", "The values leave out spin–orbit coupling.", "The remaining notes are on the crystal's structure and ground state.", "The gap in r²SCAN is typically 20 to 30% too narrow, by our tests."], "structure": {"cell": {"a": 4.891, "b": 5.16, "c": 9.853, "alpha": 91.16, "beta": 90.99, "gamma": 99.23}, "sites": [["Hf", "2i", 0.2148, 0.2923, 0.228], ["Ti", "2i", 0.2172, 0.2761, 0.7245], ["Ti", "2i", 0.2349, 0.7904, 0.5234], ["Ti", "2i", 0.2372, 0.7901, 0.0265], ["O", "2i", 0.0377, 0.0412, 0.3764], ["O", "2i", 0.0461, 0.0427, 0.8702], ["O", "2i", 0.0598, 0.5562, 0.3781], ["O", "2i", 0.0687, 0.5327, 0.881], ["O", "2i", 0.4231, 0.6312, 0.6524], ["O", "2i", 0.4411, 0.1368, 0.5934], ["O", "2i", 0.4409, 0.6567, 0.1605], ["O", "2i", 0.4441, 0.1448, 0.0863]], "relaxed_in": "r²SCAN", "starting_structure": "an ordered model of a disordered alloy, made by putting other elements into a structure from the Materials Project or the Crystallography Open Database and relaxing it with the learned potential PET-OMat"}, "values": {"mean_charges_e": {"Hf": 2.72, "Ti": 2.35, "O": -1.22}, "charges_of_unlike_sites_e": {"O1": -1.26, "O2": -1.25, "O3": -1.24, "O4": -1.27, "O5": -1.2, "O6": -1.15, "O7": -1.18, "O8": -1.2}, "mean_basin_volumes_Å3": {"Hf": 9.6, "Ti": 7.0, "O": 11.5}}, "ground_state": {"method": "r²SCAN", "program": "our DFT code", "energy_above_hull_meV_per_atom": 50, "magnetic_order": "none"}, "run_times": {"this_property": ["Our DFT code, r²SCAN single point with Bader charges (24 atoms, 160 k-points): 19 s on 16 vCPUs (AMD EPYC)."]}}